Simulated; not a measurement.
{"material": "amorphous Ta₀.₉Sr₀.₁O₂.₃₅ on GaAs", "family": "amorphous insulators on silicon, germanium and other cubic channels", "design": {"channel": "GaAs", "host": "Ta", "guest": "Sr", "share": 0.1, "nitrogen": 0}, "what": "one periodic stack of amorphous Ta₀.₉Sr₀.₁O₂.₃₅ and GaAs(001), with two interfaces", "formula": "Ga48Sr4Ta34As40O101", "method": "A stack is periodic, with two abrupt interfaces on GaAs(001), and has no native oxide, interlayer, hydrogen or fixed charge. Both of the channel's faces end in Ga. The insulator has just enough extra anions to take the electrons of the faces' cut bonds. The insulator was melted and quenched between the faces by the learned potential PET-MAD, with every mass set to 25 u, under restraints that keep the channel whole, its back bonds free of anions, the anions apart and the film unpolarised. Then r²SCAN relaxed it for up to about eight steps at one k-point, with the channel's inner planes held, and lined up the two sides by the potentials at their atoms. The insulator's edges are medians over 6 cells of the glass alone, which PET-MAD quenched and r²SCAN relaxed. They are from PBE0 with 1/ε∞ of exact exchange, in one snapshot of PET-MAD's zero-point and 300 K vibrations. The channel's edges are HSE06's at r²SCAN's lattice, with the valence edge raised as spin–orbit coupling raises r²SCAN's. The code is our DFT code, but for the channel's lattice and spin–orbit shift and the glass's ε∞, which are VASP's.", "check_against_measurements": {"summary": "This method failed its check, against internal photoemission from one group on 12 channels and photoemission from seven groups on silicon. Between channels, a change in the insulator's conduction edge over the channel's valence edge was 0.68 eV off (root mean square), where 0.5 was allowed and predicting no change gives 0.70. A change of insulator was 0.69 eV off for electrons, against 0.64, and 0.87 for holes, against 0.92. Without silica, both were about twice as far off as predicting no change. Against internal photoemission, the conduction edges of insulators other than silica lay 0.5 eV too low on silicon, on average, and 0.5 eV too high on germanium. Barriers for holes were 0.7 eV too high on average, and Al₂O₃'s and HfO₂'s on silicon 0.9 to 2.3 eV too high. Nine of the alloy channels weren't compared, SiGe among them. The channel's gap, which the barrier for electrons subtracts, is unchecked, as are the density, the permittivity and the bonds.", "properties": {}}, "caveats": ["The potential feels no long-range field, and it sets where the ions near the interface end up, and so the interface's dipole. Melting eight pairs again in r²SCAN moved their mean barriers by up to 0.7 eV, and the standard errors leave that out.", "A stack has a gap if r²SCAN gives it over 0.3 eV at its one k-point. The others are averaged in, and the mean is unsound if they are the majority.", "By our own rule, a cell is partly crystallised if its cations' strongest Bragg peak is over half a perfect crystal's. Glassy ones have 0.15 to 0.4 of it, and some lie between.", "The hybrid's gaps of these glasses can miss those of real films by about 2 eV either way. Silica's is 9.9 eV against a measured 8.9 (Afanas'ev and Stesmans, 2000)."], "this_stack": {"electron_barrier_ev": 1.228, "hole_barrier_ev": 3.274, "r2scan_gap_at_one_k_point_ev": 1.777}, "mean_of_all_stacks": {"electron_barrier_ev": 1.074, "hole_barrier_ev": 3.429, "percent_with_a_gap": 100.0}, "partly_crystallised": false, "strongest_bragg_peak_of_the_cations": 0.354, "mean_atom_of_the_channel_faces": {"bonds_to_insulator_anions": 2.0, "bonds_to_insulator_cations": 0.0, "bonds_along_the_face": 0.0, "share_with_under_four_bonds": 0.062}, "largest_force_left_ev_angstrom": 0.578, "quench_ps": 13.8, "structure_from_learned_potential": {"lattice_angstrom": [[11.336, 0.0, 0.0], [0.0, 11.336, 0.0], [0.0, 0.0, 33.2]], "sites_fractional": [["Ga", 0.0233, 0.0325, 0.4245], ["Ga", 0.2453, 0.2209, 0.4354], ["Ga", 0.9533, 0.4529, 0.4157], ["Ga", 0.2317, 0.7614, 0.4286], ["Ga", 0.5367, 0.0312, 0.4242], ["Ga", 0.7512, 0.2607, 0.4187], ["Ga", 0.4949, 0.5303, 0.4276], ["Ga", 0.7176, 0.7188, 0.4275], ["As", 0.1333, 0.3676, 0.3889], ["As", 0.3794, 0.1277, 0.386], ["As", 0.1232, 0.8849, 0.3823], ["As", 0.3596, 0.6352, 0.3849], ["As", 0.6085, 0.3828, 0.3843], ["As", 0.8771, 0.1277, 0.3816], ["As", 0.6284, 0.8732, 0.3851], ["As", 0.8713, 0.6272, 0.3849], ["Ga", 0.0051, 0.2519, 0.3414], ["Ga", 0.2554, 0.0016, 0.3416], ["Ga", 0.0009, 0.7513, 0.3419], ["Ga", 0.2464, 0.4993, 0.3429], ["Ga", 0.4992, 0.252, 0.3413], ["Ga", 0.7523, 0.9983, 0.3414], ["Ga", 0.4953, 0.7526, 0.3424], ["Ga", 0.7448, 0.499, 0.3421], ["As", 0.125, 0.125, 0.2988], ["As", 0.375, 0.375, 0.2988], ["As", 0.125, 0.625, 0.2988], ["As", 0.375, 0.875, 0.2988], ["As", 0.625, 0.125, 0.2988], ["As", 0.875, 0.375, 0.2988], ["As", 0.625, 0.625, 0.2988], ["As", 0.875, 0.875, 0.2988], ["Ga", 0.0, 0.0, 0.2561], ["Ga", 0.25, 0.25, 0.2561], ["Ga", 0.0, 0.5, 0.2561], ["Ga", 0.25, 0.75, 0.2561], ["Ga", 0.5, 0.0, 0.2561], ["Ga", 0.75, 0.25, 0.2561], ["Ga", 0.5, 0.5, 0.2561], ["Ga", 0.75, 0.75, 0.2561], ["As", 0.125, 0.375, 0.2134], ["As", 0.375, 0.125, 0.2134], ["As", 0.125, 0.875, 0.2134], ["As", 0.375, 0.625, 0.2134], ["As", 0.625, 0.375, 0.2134], ["As", 0.875, 0.125, 0.2134], ["As", 0.625, 0.875, 0.2134], ["As", 0.875, 0.625, 0.2134], ["Ga", 0.0, 0.25, 0.1707], ["Ga", 0.25, 0.0, 0.1707], ["Ga", 0.0, 0.75, 0.1707], ["Ga", 0.25, 0.5, 0.1707], ["Ga", 0.5, 0.25, 0.1707], ["Ga", 0.75, 0.0, 0.1707], ["Ga", 0.5, 0.75, 0.1707], ["Ga", 0.75, 0.5, 0.1707], ["As", 0.125, 0.125, 0.128], ["As", 0.375, 0.375, 0.128], ["As", 0.125, 0.625, 0.128], ["As", 0.375, 0.875, 0.128], ["As", 0.625, 0.125, 0.128], ["As", 0.875, 0.375, 0.128], ["As", 0.625, 0.625, 0.128], ["As", 0.875, 0.875, 0.128], ["Ga", 0.9999, 0.9998, 0.0826], ["Ga", 0.2524, 0.2475, 0.0842], ["Ga", 0.0031, 0.496, 0.0857], ["Ga", 0.2436, 0.7571, 0.0834], ["Ga", 0.504, 0.9961, 0.0858], ["Ga", 0.7517, 0.25, 0.0839], ["Ga", 0.4984, 0.5036, 0.0847], ["Ga", 0.748, 0.7526, 0.0831], ["As", 0.1201, 0.3682, 0.0412], ["As", 0.3892, 0.125, 0.0437], ["As", 0.126, 0.8803, 0.0343], ["As", 0.3777, 0.6389, 0.0416], ["As", 0.6238, 0.3824, 0.0418], ["As", 0.8845, 0.1334, 0.0411], ["As", 0.6255, 0.8825, 0.0382], ["As", 0.8788, 0.6218, 0.0432], ["Ga", 0.981, 0.2708, 0.9857], ["Ga", 0.2748, 0.0104, 0.9953], ["Ga", 0.0061, 0.728, 0.9962], ["Ga", 0.2415, 0.5148, 0.0065], ["Ga", 0.5291, 0.2363, 0.9987], ["Ga", 0.7426, 0.0329, 0.9981], ["Ga", 0.4733, 0.7861, 0.9955], ["Ga", 0.7656, 0.4879, 0.9998], ["O", 0.5539, 0.8043, 0.5187], ["O", 0.2793, 0.8979, 0.8934], ["O", 0.9107, 0.1643, 0.9499], ["O", 0.6225, 0.2998, 0.6506], ["O", 0.6967, 0.6052, 0.7385], ["O", 0.8632, 0.6005, 0.603], ["Ta", 0.4206, 0.1168, 0.5758], ["Ta", 0.84, 0.6737, 0.7182], ["O", 0.9566, 0.9382, 0.4641], ["Ta", 0.2597, 0.8004, 0.6881], ["O", 0.4501, 0.2725, 0.6957], ["O", 0.2668, 0.4474, 0.9558], ["O", 0.014, 0.8701, 0.8144], ["O", 0.7566, 0.2449, 0.5093], ["O", 0.5209, 0.8883, 0.7901], ["O", 0.1173, 0.6083, 0.9779], ["O", 0.8125, 0.2394, 0.7976], ["O", 0.9019, 0.668, 0.7731], ["O", 0.6448, 0.4478, 0.802], ["O", 0.988, 0.1338, 0.8303], ["O", 0.3271, 0.8033, 0.55], ["O", 0.2855, 0.2597, 0.8873], ["O", 0.7387, 0.9827, 0.8303], ["Sr", 0.2742, 0.4997, 0.8319], ["O", 0.731, 0.9725, 0.5237], ["O", 0.561, 0.407, 0.5214], ["Ta", 0.8968, 0.996, 0.8202], ["O", 0.2475, 0.9481, 0.7904], ["O", 0.5858, 0.2685, 0.8394], ["Ta", 0.6598, 0.1072, 0.5041], ["O", 0.2341, 0.6233, 0.6927], ["O", 0.3971, 0.4969, 0.4705], ["O", 0.2647, 0.7736, 0.6307], ["O", 0.5579, 0.9508, 0.8971], ["O", 0.5726, 0.0454, 0.6774], ["O", 0.8999, 0.0146, 0.7597], ["O", 0.9061, 0.9472, 0.8777], ["Ta", 0.7316, 0.403, 0.5302], ["O", 0.3835, 0.9119, 0.9701], ["O", 0.161, 0.5732, 0.8887], ["Ta", 0.6573, 0.27, 0.7885], ["Sr", 0.2135, 0.1318, 0.8351], ["O", 0.7652, 0.9542, 0.9509], ["Ta", 0.191, 0.8268, 0.5825], ["O", 0.6655, 0.1697, 0.9751], ["O", 0.5495, 0.1688, 0.5385], ["O", 0.5837, 0.5401, 0.6187], ["Ta", 0.5101, 0.4251, 0.6506], ["O", 0.3328, 0.2693, 0.4793], ["Ta", 0.6978, 0.6667, 0.6147], ["O", 0.3612, 0.4134, 0.6276], ["O", 0.3973, 0.8037, 0.7126], ["Ta", 0.5596, 0.5079, 0.7524], ["O", 0.0202, 0.0565, 0.6779], ["Ta", 0.4133, 0.8846, 0.5086], ["O", 0.6582, 0.1396, 0.445], ["Ta", 0.1241, 0.5096, 0.6952], ["O", 0.8754, 0.4994, 0.5226], ["Ta", 0.9681, 0.5775, 0.563], ["O", 0.2806, 0.4598, 0.5461], ["Ta", 0.5396, 0.7521, 0.8148], ["O", 0.8635, 0.8349, 0.7108], ["O", 0.7262, 0.828, 0.5898], ["O", 0.7332, 0.5464, 0.8705], ["Ta", 0.6095, 0.4226, 0.867], ["O", 0.6493, 0.3513, 0.7344], ["O", 0.478, 0.7275, 0.9443], ["O", 0.7005, 0.7147, 0.8143], ["O", 0.6189, 0.6093, 0.4461], ["O", 0.1431, 0.9668, 0.6088], ["Sr", 0.0831, 0.8027, 0.8881], ["O", 0.7272, 0.5933, 0.959], ["Ta", 0.6352, 0.936, 0.6359], ["Ta", 0.2166, 0.3758, 0.5954], ["O", 0.4788, 0.6299, 0.7811], ["O", 0.8435, 0.3642, 0.9752], ["O", 0.1156, 0.896, 0.5308], ["Ta", 0.0141, 0.8219, 0.497], ["O", 0.2237, 0.2093, 0.6897], ["O", 0.4261, 0.267, 0.9586], ["Ta", 0.2704, 0.272, 0.9409], ["O", 0.5857, 0.1496, 0.7556], ["O", 0.9082, 0.7386, 0.5326], ["O", 0.1417, 0.4397, 0.6464], ["O", 0.206, 0.6947, 0.808], ["Ta", 0.1822, 0.0934, 0.6503], ["O", 0.6486, 0.3602, 0.9174], ["Ta", 0.834, 0.6093, 0.8221], ["O", 0.1087, 0.7244, 0.4652], ["Ta", 0.882, 0.0092, 0.7026], ["O", 0.7803, 0.1486, 0.7018], ["O", 0.0889, 0.3287, 0.9416], ["O", 0.357, 0.2699, 0.566], ["O", 0.1299, 0.1226, 0.4494], ["O", 0.4185, 0.4081, 0.7615], ["O", 0.873, 0.3125, 0.8843], ["Ta", 0.3936, 0.389, 0.5123], ["O", 0.94, 0.5247, 0.9222], ["Sr", 0.4156, 0.9996, 0.7434], ["O", 0.5048, 0.5157, 0.6967], ["O", 0.0948, 0.6932, 0.5737], ["O", 0.5857, 0.781, 0.6432], ["Ta", 0.3168, 0.295, 0.7311], ["O", 0.7276, 0.1257, 0.8952], ["O", 0.7434, 0.3753, 0.5807], ["O", 0.1301, 0.8032, 0.7274], ["Ta", 0.7369, 0.9528, 0.8959], ["O", 0.0704, 0.4508, 0.5747], ["O", 0.3511, 0.0237, 0.5371], ["Ta", 0.7756, 0.242, 0.9308], ["O", 0.9363, 0.7478, 0.9456], ["O", 0.4559, 0.7533, 0.8629], ["O", 0.2167, 0.1242, 0.961], ["Ta", 0.1475, 0.8245, 0.7836], ["Ta", 0.621, 0.1992, 0.6986], ["O", 0.9227, 0.676, 0.8612], ["O", 0.3409, 0.0961, 0.6242], ["O", 0.7303, 0.7794, 0.8964], ["Ta", 0.429, 0.8541, 0.9101], ["Ta", 0.0985, 0.5004, 0.9322], ["O", 0.183, 0.4079, 0.735], ["O", 0.4676, 0.4869, 0.8662], ["O", 0.1571, 0.2282, 0.6089], ["O", 0.103, 0.339, 0.8336], ["O", 0.9714, 0.5741, 0.7011], ["O", 0.769, 0.7779, 0.4755], ["O", 0.5177, 0.0054, 0.4798], ["O", 0.7683, 0.6554, 0.6658], ["O", 0.8938, 0.4548, 0.813], ["O", 0.8497, 0.3672, 0.4433], ["Ta", 0.7201, 0.788, 0.5294], ["O", 0.7879, 0.9696, 0.6534], ["O", 0.2486, 0.9701, 0.6836], ["O", 0.3394, 0.8366, 0.4625], ["Ta", 0.8178, 0.6522, 0.9177], ["Ta", 0.9452, 0.3062, 0.8349], ["O", 0.5539, 0.0152, 0.5949], ["O", 0.3116, 0.1851, 0.7699], ["O", 0.691, 0.6369, 0.5531]]}, "structure_after_r2scan": {"lattice_angstrom": [[11.336, 0.0, 0.0], [0.0, 11.336, 0.0], [0.0, 0.0, 33.2]], "sites_fractional": [["Ga", 0.0274, 0.0313, 0.4262], ["Ga", 0.2426, 0.2238, 0.4345], ["Ga", 0.9518, 0.448, 0.4181], ["Ga", 0.2315, 0.7568, 0.4264], ["Ga", 0.5344, 0.0266, 0.4253], ["Ga", 0.7514, 0.2572, 0.42], ["Ga", 0.5072, 0.5401, 0.4299], ["Ga", 0.7331, 0.7211, 0.4275], ["As", 0.1315, 0.3682, 0.389], ["As", 0.3808, 0.1275, 0.387], ["As", 0.1244, 0.8864, 0.3821], ["As", 0.3645, 0.6324, 0.3853], ["As", 0.6106, 0.3847, 0.3863], ["As", 0.8786, 0.1254, 0.3831], ["As", 0.6325, 0.8734, 0.3862], ["As", 0.8759, 0.6221, 0.3845], ["Ga", 0.0036, 0.251, 0.3416], ["Ga", 0.2569, 0.0034, 0.3414], ["Ga", 0.0022, 0.752, 0.3416], ["Ga", 0.2475, 0.499, 0.3428], ["Ga", 0.4999, 0.2534, 0.342], ["Ga", 0.7529, 0.9992, 0.3415], ["Ga", 0.4978, 0.7532, 0.3426], ["Ga", 0.745, 0.4978, 0.3418], ["As", 0.125, 0.125, 0.2988], ["As", 0.375, 0.375, 0.2988], ["As", 0.125, 0.625, 0.2988], ["As", 0.375, 0.875, 0.2988], ["As", 0.625, 0.125, 0.2988], ["As", 0.875, 0.375, 0.2988], ["As", 0.625, 0.625, 0.2988], ["As", 0.875, 0.875, 0.2988], ["Ga", 0.0, 0.0, 0.2561], ["Ga", 0.25, 0.25, 0.2561], ["Ga", 0.0, 0.5, 0.2561], ["Ga", 0.25, 0.75, 0.2561], ["Ga", 0.5, 0.0, 0.2561], ["Ga", 0.75, 0.25, 0.2561], ["Ga", 0.5, 0.5, 0.2561], ["Ga", 0.75, 0.75, 0.2561], ["As", 0.125, 0.375, 0.2134], ["As", 0.375, 0.125, 0.2134], ["As", 0.125, 0.875, 0.2134], ["As", 0.375, 0.625, 0.2134], ["As", 0.625, 0.375, 0.2134], ["As", 0.875, 0.125, 0.2134], ["As", 0.625, 0.875, 0.2134], ["As", 0.875, 0.625, 0.2134], ["Ga", 0.0, 0.25, 0.1707], ["Ga", 0.25, 0.0, 0.1707], ["Ga", 0.0, 0.75, 0.1707], ["Ga", 0.25, 0.5, 0.1707], ["Ga", 0.5, 0.25, 0.1707], ["Ga", 0.75, 0.0, 0.1707], ["Ga", 0.5, 0.75, 0.1707], ["Ga", 0.75, 0.5, 0.1707], ["As", 0.125, 0.125, 0.128], ["As", 0.375, 0.375, 0.128], ["As", 0.125, 0.625, 0.128], ["As", 0.375, 0.875, 0.128], ["As", 0.625, 0.125, 0.128], ["As", 0.875, 0.375, 0.128], ["As", 0.625, 0.625, 0.128], ["As", 0.875, 0.875, 0.128], ["Ga", 0.0027, 0.9959, 0.0825], ["Ga", 0.2531, 0.2456, 0.0845], ["Ga", 0.0057, 0.4938, 0.0855], ["Ga", 0.2464, 0.7523, 0.0827], ["Ga", 0.5065, 0.992, 0.0863], ["Ga", 0.7527, 0.2485, 0.0843], ["Ga", 0.4975, 0.5031, 0.0846], ["Ga", 0.7499, 0.75, 0.0836], ["As", 0.1207, 0.3624, 0.0411], ["As", 0.3859, 0.1168, 0.0453], ["As", 0.1263, 0.8714, 0.0338], ["As", 0.3746, 0.6294, 0.0392], ["As", 0.623, 0.3793, 0.0428], ["As", 0.8843, 0.1287, 0.0417], ["As", 0.6235, 0.8736, 0.0386], ["As", 0.8785, 0.6177, 0.0437], ["Ga", 0.9794, 0.2674, 0.9873], ["Ga", 0.2768, 0.9978, 0.9962], ["Ga", 0.0101, 0.7119, 0.9958], ["Ga", 0.2364, 0.5051, 0.0023], ["Ga", 0.5218, 0.2314, 0.0027], ["Ga", 0.741, 0.0219, 0.0006], ["Ga", 0.4727, 0.7757, 0.9947], ["Ga", 0.7641, 0.4852, 0.0007], ["O", 0.5566, 0.7832, 0.5185], ["O", 0.2858, 0.9018, 0.8912], ["O", 0.9027, 0.1596, 0.9522], ["O", 0.6198, 0.2688, 0.6588], ["O", 0.7149, 0.5783, 0.739], ["O", 0.8689, 0.5699, 0.6066], ["Ta", 0.4286, 0.105, 0.5769], ["Ta", 0.8509, 0.6585, 0.719], ["O", 0.9635, 0.9374, 0.4661], ["Ta", 0.2668, 0.7902, 0.6882], ["O", 0.4543, 0.1966, 0.713], ["O", 0.265, 0.4415, 0.9505], ["O", 0.0277, 0.8947, 0.8191], ["O", 0.7668, 0.2183, 0.5168], ["O", 0.534, 0.8671, 0.7892], ["O", 0.1102, 0.589, 0.9763], ["O", 0.8306, 0.2024, 0.8091], ["O", 0.9172, 0.6602, 0.7747], ["O", 0.6549, 0.4278, 0.8036], ["O", 0.0249, 0.1522, 0.838], ["O", 0.3226, 0.7828, 0.5488], ["O", 0.2863, 0.2391, 0.8886], ["O", 0.7535, 0.9807, 0.831], ["Sr", 0.2881, 0.5246, 0.8392], ["O", 0.7294, 0.9478, 0.5211], ["O", 0.5707, 0.3898, 0.5169], ["Ta", 0.9072, 0.0232, 0.8222], ["O", 0.2602, 0.9234, 0.79], ["O", 0.5984, 0.257, 0.8448], ["Ta", 0.6639, 0.0884, 0.5042], ["O", 0.238, 0.6157, 0.6979], ["O", 0.4074, 0.5076, 0.4732], ["O", 0.2723, 0.7665, 0.6315], ["O", 0.5613, 0.9376, 0.8952], ["O", 0.5836, 0.0126, 0.6866], ["O", 0.9241, 0.0132, 0.7617], ["O", 0.9131, 0.9686, 0.8806], ["Ta", 0.7314, 0.3746, 0.5359], ["O", 0.3836, 0.9001, 0.9692], ["O", 0.1728, 0.6034, 0.8932], ["Ta", 0.6774, 0.2457, 0.7958], ["Sr", 0.2416, 0.0773, 0.845], ["O", 0.7645, 0.9469, 0.9522], ["Ta", 0.188, 0.8113, 0.5825], ["O", 0.6591, 0.1606, 0.9797], ["O", 0.5518, 0.1518, 0.5378], ["O", 0.5937, 0.5472, 0.6178], ["Ta", 0.5415, 0.4115, 0.6436], ["O", 0.3297, 0.2776, 0.4782], ["Ta", 0.7167, 0.6616, 0.6136], ["O", 0.3872, 0.387, 0.6294], ["O", 0.406, 0.7917, 0.712], ["Ta", 0.5722, 0.48, 0.7531], ["O", 0.03, 0.0447, 0.6786], ["Ta", 0.4141, 0.8659, 0.5089], ["O", 0.6572, 0.1351, 0.4471], ["Ta", 0.1355, 0.4959, 0.6966], ["O", 0.8788, 0.4575, 0.5322], ["Ta", 0.9758, 0.5581, 0.5661], ["O", 0.3054, 0.4575, 0.5509], ["Ta", 0.5473, 0.732, 0.8145], ["O", 0.8695, 0.8241, 0.7155], ["O", 0.7533, 0.8066, 0.5834], ["O", 0.7441, 0.5361, 0.8719], ["Ta", 0.6205, 0.4142, 0.8706], ["O", 0.6633, 0.3214, 0.7397], ["O", 0.485, 0.7208, 0.9428], ["O", 0.7083, 0.6965, 0.8154], ["O", 0.6241, 0.6282, 0.4506], ["O", 0.1502, 0.9553, 0.6093], ["Sr", 0.0812, 0.8067, 0.8899], ["O", 0.7296, 0.5918, 0.9594], ["Ta", 0.6446, 0.9355, 0.6408], ["Ta", 0.2322, 0.3633, 0.5964], ["O", 0.4927, 0.608, 0.7801], ["O", 0.8391, 0.3582, 0.9775], ["O", 0.0981, 0.8566, 0.5327], ["Ta", 0.9999, 0.7993, 0.4924], ["O", 0.2277, 0.1952, 0.6925], ["O", 0.4171, 0.2632, 0.9632], ["Ta", 0.265, 0.2593, 0.9417], ["O", 0.6098, 0.1219, 0.7664], ["O", 0.9239, 0.6935, 0.5328], ["O", 0.1683, 0.4334, 0.6471], ["O", 0.1882, 0.6878, 0.807], ["Ta", 0.1903, 0.0806, 0.6504], ["O", 0.6439, 0.3586, 0.9227], ["Ta", 0.8457, 0.5975, 0.8218], ["O", 0.1028, 0.714, 0.4605], ["Ta", 0.8962, 0.9939, 0.7051], ["O", 0.7868, 0.124, 0.7068], ["O", 0.0896, 0.3166, 0.9457], ["O", 0.3585, 0.2537, 0.5657], ["O", 0.1311, 0.1249, 0.4511], ["O", 0.4305, 0.3874, 0.7597], ["O", 0.8539, 0.3075, 0.8876], ["Ta", 0.4012, 0.3898, 0.5109], ["O", 0.9428, 0.5206, 0.9226], ["Sr", 0.4215, 0.9846, 0.7445], ["O", 0.5338, 0.4754, 0.6945], ["O", 0.0927, 0.6761, 0.5864], ["O", 0.6034, 0.7777, 0.639], ["Ta", 0.3163, 0.2685, 0.7361], ["O", 0.7153, 0.1193, 0.8991], ["O", 0.7056, 0.355, 0.5874], ["O", 0.131, 0.8027, 0.7262], ["Ta", 0.7464, 0.9499, 0.8967], ["O", 0.0897, 0.4329, 0.5742], ["O", 0.3598, 0.0018, 0.541], ["Ta", 0.7633, 0.2319, 0.9364], ["O", 0.9373, 0.7432, 0.9462], ["O", 0.4508, 0.7388, 0.8605], ["O", 0.2159, 0.1112, 0.9626], ["Ta", 0.1394, 0.8213, 0.7829], ["Ta", 0.6254, 0.175, 0.7072], ["O", 0.9296, 0.6699, 0.8606], ["O", 0.3498, 0.0851, 0.6259], ["O", 0.7408, 0.7772, 0.895], ["Ta", 0.4336, 0.8442, 0.9082], ["Ta", 0.1026, 0.4887, 0.9239], ["O", 0.1916, 0.3955, 0.7368], ["O", 0.4817, 0.4845, 0.8674], ["O", 0.1667, 0.2181, 0.6119], ["O", 0.0932, 0.3905, 0.8666], ["O", 0.9802, 0.5576, 0.7028], ["O", 0.8096, 0.7627, 0.4765], ["O", 0.5178, 0.9889, 0.4806], ["O", 0.7812, 0.6579, 0.6665], ["O", 0.9042, 0.4371, 0.8144], ["O", 0.8468, 0.364, 0.446], ["Ta", 0.7214, 0.7631, 0.5273], ["O", 0.8014, 0.9569, 0.6539], ["O", 0.2584, 0.9608, 0.6847], ["O", 0.3355, 0.8271, 0.4632], ["Ta", 0.8217, 0.6469, 0.9182], ["Ta", 0.9613, 0.3104, 0.8476], ["O", 0.57, 0.0218, 0.6002], ["O", 0.2939, 0.1741, 0.7783], ["O", 0.6983, 0.6148, 0.5523]]}, "definitions": "The barrier for holes is the channel's valence edge less the insulator's, and that for electrons is the insulator's conduction edge less the channel's. By our own rule, the glass's valence edge passes over one filled level for every 20 anions, which in oxides usually puts it 0.2 to 0.7 eV under the highest, and with nitrogen can put it further. Its conduction edge passes over up to as many empty levels that are spread over fewer than ten atoms.", "run_times": ["r²SCAN and HSE06 on the channel's crystal in our DFT code (8 atoms): 46 s on 16 vCPUs (Intel Xeon).", "melt, quench and vibrations of the glass with PET-MAD, 6 runs (97 atoms): 2,061 to 2,220 s each on 4 vCPUs (AMD EPYC).", "r²SCAN relaxation of the glass in our DFT code, 6 runs (97 atoms): 237 to 556 s each on 16 vCPUs (AMD EPYC, Intel Xeon).", "levels of the glass in our DFT code, once with HSE06 and twice with dielectric-dependent PBE0, 6 runs (97 atoms): 220 to 418 s each on 16 vCPUs (AMD EPYC, Intel Xeon).", "melt and quench of the insulator on the channel with PET-MAD, 10 runs (227 atoms): 499 to 1,467 s each on 16 vCPUs (AMD EPYC, Intel Xeon).", "r²SCAN relaxation of the stack in our DFT code, 10 runs (227 atoms): 198 to 867 s each on 16 vCPUs (Intel Xeon)."]}